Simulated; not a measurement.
{"formula": "C10H8N2O2S2Sn", "space_group": "P-1", "property": "relaxed structure and formation energy", "method": {"name": "r²SCAN+rVV10", "program": "dft", "known_error": "On molecular and organic crystals with hydrogen in our tests, none with a Hubbard U, it put 14 formation energies 0.1 eV per atom below their measured enthalpies, and made volumes 5% too small, on average. Its competing phases and elements may have used any of our builds. Put on one zero, their energies agreed within 0.13 meV per atom in nine of ten, but about one magnetic run in fifty ended in another state."}, "notes": ["The values with spin–orbit coupling rest on a further run, with no atom moved. All the others leave it out.", "The hull is built from a list of measured and predicted phases of these elements, in the same method. Most of those were relaxed by a learned potential and then loosely by DFT, which in a few left the potential's cell as it was.", "The formation energy leaves out zero-point energy, which matters with so much hydrogen.", "The cohesive energy is relative to free atoms, and not to free molecules.", "An organic compound can lie far above the hull and still keep, since its bonds change only over high barriers.", "The groups are judged by their atoms' distances, and leave out bonds to metals.", "A label such as N1 counts that element's sites, in the structure's order.", "Our list of phases has no other structure of this formula, so none was compared.", "In a crystal of molecules, the gap in r²SCAN+rVV10 was typically 35 to 45% narrower than by G₀W₀ in our tests."], "structure": {"cell": {"a": 7.351, "b": 7.522, "c": 11.357, "alpha": 87.73, "beta": 73.79, "gamma": 79.86}, "sites": [["N", "2i", 0.013, -0.001, 0.1429], ["N", "2i", 0.2734, 0.3761, 0.6183], ["H", "2i", 0.0479, 0.2579, 0.8332], ["H", "2i", 0.1883, 0.335, 0.3035], ["H", "2i", 0.2183, 0.6302, 0.3795], ["H", "2i", 0.2184, 0.0608, 0.4376], ["H", "2i", 0.2783, 0.1039, 0.6413], ["H", "2i", 0.2901, 0.6033, 0.1647], ["H", "2i", 0.4294, 0.1379, 0.1164], ["H", "2i", 0.4686, 0.1885, 0.8523], ["Sn", "2i", 0.2954, 0.6445, 0.8234], ["C", "2i", 0.0664, 0.8195, 0.1569], ["C", "2i", 0.1418, 0.116, 0.1242], ["C", "2i", 0.2149, 0.3449, 0.392], ["C", "2i", 0.2304, 0.5095, 0.4337], ["C", "2i", 0.2293, 0.1933, 0.4659], ["C", "2i", 0.252, 0.748, 0.1566], ["C", "2i", 0.258, 0.529, 0.5493], ["C", "2i", 0.26, 0.2127, 0.5781], ["C", "2i", 0.3287, 0.0449, 0.1287], ["C", "2i", 0.3854, 0.863, 0.1448], ["O", "2i", 0.1686, 0.9428, 0.8568], ["O", "2i", 0.3062, 0.3819, 0.7271], ["S", "2i", 0.0744, 0.3401, 0.093], ["S", "2i", 0.268, 0.7344, 0.6053]], "relaxed_in": "r²SCAN+rVV10", "before_relaxation": {"source": "a measured one from the Crystallography Open Database", "space_group": "P-1", "cell": {"a": 7.402, "b": 7.556, "c": 11.473, "alpha": 88.01, "beta": 74.54, "gamma": 79.61}, "sites": [["N", "2i", 0.0177, 0.0018, 0.1423], ["N", "2i", 0.2732, 0.3759, 0.6192], ["H", "2i", 0.0191, 0.2522, 0.8348], ["H", "2i", 0.197, 0.3351, 0.3194], ["H", "2i", 0.2236, 0.6082, 0.388], ["H", "2i", 0.2248, 0.0822, 0.4398], ["H", "2i", 0.2738, 0.1119, 0.6274], ["H", "2i", 0.2896, 0.6295, 0.1655], ["H", "2i", 0.4164, 0.1233, 0.1215], ["H", "2i", 0.4917, 0.1774, 0.8509], ["Sn", "2i", 0.2888, 0.6434, 0.8244], ["C", "2i", 0.07, 0.8232, 0.1563], ["C", "2i", 0.1436, 0.1177, 0.1249], ["C", "2i", 0.2172, 0.3449, 0.3953], ["C", "2i", 0.2313, 0.5081, 0.4371], ["C", "2i", 0.2334, 0.194, 0.4672], ["C", "2i", 0.253, 0.7526, 0.1572], ["C", "2i", 0.2568, 0.5271, 0.5522], ["C", "2i", 0.262, 0.2122, 0.5788], ["C", "2i", 0.3286, 0.0467, 0.1296], ["C", "2i", 0.3842, 0.8676, 0.1458], ["O", "2i", 0.1641, 0.9386, 0.8584], ["O", "2i", 0.3025, 0.3815, 0.7295], ["S", "2i", 0.0741, 0.3421, 0.096], ["S", "2i", 0.2661, 0.732, 0.6091]]}}, "values": {"formation_energy_eV_per_atom": -0.056, "energy_above_hull_meV_per_atom": 358, "cohesive_energy_eV_per_atom": 4.88, "band_gap_eV": 2.63, "gap_is_direct": false, "least_direct_gap_eV": 2.75, "density_g_per_cm3": 2.08, "volume_Å3_per_atom": 11.87, "magnetic_order": "none", "formation_energy_with_spin_orbit_eV_per_atom": -0.056, "band_gap_with_spin_orbit_eV": 2.63, "least_direct_gap_with_spin_orbit_eV": 2.75, "covalent_groups_of_non_metals_per_formula_unit": {"C5H4NOS": 2}, "dimensions_of_bonding": 0, "is_polar": false, "nearest_neighbours_Å": {"H–C": 1.08, "N–O": 1.33, "N–C": 1.35, "C–S": 1.71, "Sn–O": 2.27}, "neighbours": {"N1 and N2": "1 O at 1.33 Å and 2 C at 1.35 to 1.37 Å", "H1, H2, H3, H4, H5, H6, H7 and H8": "1 C at 1.08 Å", "Sn": "2 O at 2.27 and 2.28 Å (148° apart) and 2 S at 2.59 and 2.60 Å [SnO₂S₂, all to one side, with angles of 74 to 148°]", "C1 and C8": "1 H at 1.08 Å, 1 N at 1.35 to 1.36 Å and 1 C at 1.37 Å (N–C–C 121°)", "C2 and C7": "1 N at 1.37 Å, 1 C at 1.40 Å (N–C–C 117°) and 1 S at 1.71 to 1.72 Å", "C3, C4, C5, C6, C9 and C10": "1 H at 1.08 Å and 2 C at 1.37 to 1.40 Å (C–C–C 119 to 122°)", "O1 and O2": "1 N at 1.33 Å and 1 Sn at 2.27 to 2.28 Å (N–O–Sn 120 to 123°)", "S1 and S2": "1 C at 1.71 to 1.72 Å and 1 Sn at 2.59 to 2.60 Å (C–S–Sn 98 to 101°)"}, "lowest_mixture_of_other_formulas": [{"formula": "C", "share_of_atoms": 0.38}, {"formula": "(NH4)2S", "space_group": "Fm-3m", "share_of_atoms": 0.22, "formation_energy_eV_per_atom": -0.377, "structure_is_from": "OQMD"}, {"formula": "(NH4)2CO3·H2O", "space_group": "Pnma", "share_of_atoms": 0.17, "formation_energy_eV_per_atom": -0.855, "structure_is_from": "OQMD"}, {"formula": "NH4CH2O2N", "space_group": "Ibam", "share_of_atoms": 0.11, "formation_energy_eV_per_atom": -0.731, "structure_is_from": "the Materials Project"}, {"formula": "SnS2", "space_group": "P-3m1", "share_of_atoms": 0.09, "formation_energy_eV_per_atom": -0.521, "structure_is_from": "the Materials Project"}, {"formula": "SnO2", "space_group": "P4_2/mnm", "share_of_atoms": 0.03, "formation_energy_eV_per_atom": -1.953, "structure_is_from": "the Materials Project"}], "energy_above_that_mixture_meV_per_atom": 358}, "measured": ["Measured at 150 K: a = 7.402 Å, b = 7.556 Å, c = 11.473 Å, α = 88.01°, β = 74.54° and γ = 79.61° (Karwasara et al., Dalton transactions, 2016; COD 7038861). The relaxed volume is 2.4% smaller. In the measured cell, the relaxed fractional coordinates put every atom but H within 0.05 Å of its measured place, and every H within 0.23 Å. A measured place of H is often rough, above all where it was found with X-rays, which hardly see H and put it too near the atom that it is bonded to."], "notes_on_the_results": {"notes": ["DFT reaches this structure both by itself and after a learned potential has taken the relaxation's first steps. No distortion of lower symmetry was looked for, except any that an order of spins or orbitals brings, so the crystal may be unstable against one.", "The strongest bonds, judged by their lengths, form separate SnC₁₀O₂N₂H₈S₂ groups, and the shortest contact between those is H–O at 2.28 Å. Between atoms other than H it is N–O at 3.15 Å.", "The formation energy is relative to N₂ molecules, H₂ molecules, grey Sn, graphite, O₂ molecules and orthorhombic S₈.", "No moments survive from a start with parallel spins.", "The band gap is indirect, from a point near k = (0.46, 0.26, −0.08) to the zone-boundary point k = (0, 0.5, −0.5). The least direct gap lies at a point near k = (0.12, 0.44, −0.27). Here k is in the reciprocal axes of the conventional cell."]}, "run_times": {"relaxation_and_ground_state": ["The learned potential PET-MAD, first guess at the structure, which DFT may not use (50 atoms): 23 s on 4 vCPUs (Intel Xeon).", "r²SCAN+rVV10 single point, 3 runs (50 atoms): from 5 s (12 k-points) to 15 s (18 k-points, spin-polarised) on 16 vCPUs (AMD EPYC), summing to 30 s.", "r²SCAN+rVV10 relaxation, 4 runs (50 atoms): from 10 s (12 k-points, 8 steps) to 29 s (18 k-points, 11 steps) on 16 vCPUs (AMD EPYC), summing to 74 s.", "r²SCAN+rVV10 single point with band energies, 3 runs (50 atoms, 18 k-points): from 9 s (bands at 30 k-points) to 19 s (bands at 53 k-points) on 16 vCPUs, summing to 45 s.", "r²SCAN+rVV10+SOC single point with band energies (50 atoms, 12 k-points, bands at 14 k-points): 21 s on 16 vCPUs (AMD EPYC).", "Together these used 47 vCPU-minutes."]}}